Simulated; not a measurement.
{"formula": "C12H19NO6", "space_group": "P2_1", "property": "relaxed structure and formation energy", "method": {"name": "r²SCAN+rVV10", "program": "dft", "known_error": "On molecular and organic crystals with hydrogen in our tests, none with a Hubbard U, it put 14 formation energies 0.1 eV per atom below their measured enthalpies, and made volumes 5% too small, on average. Its competing phases and elements may have used any of our builds. Put on one zero, their energies agreed within 0.13 meV per atom in nine of ten, but about one magnetic run in fifty ended in another state."}, "notes": ["The hull is built from a list of measured and predicted phases of these elements, in the same method. Most of those were relaxed by a learned potential and then loosely by DFT, which in a few left the potential's cell as it was.", "The formation energy leaves out zero-point energy, which matters with so much hydrogen, and in our tests those of compounds rich in N–H bonds lay 0.06 to 0.19 eV per atom below their measured enthalpies.", "The cohesive energy is relative to free atoms, and not to free molecules.", "An organic compound can lie far above the hull and still keep, since its bonds change only over high barriers.", "The groups are judged by their atoms' distances, and leave out bonds to metals.", "A label such as C1 counts that element's sites, in the structure's order.", "The formation energy is relative to graphite, H₂ molecules, O₂ molecules and N₂ molecules.", "Our list of phases has no other structure of this formula, so none was compared.", "In a crystal of molecules, the gap in r²SCAN+rVV10 was typically 35 to 45% narrower than by G₀W₀ in our tests."], "values": {"formation_energy_eV_per_atom": -0.35, "energy_above_hull_meV_per_atom": 230, "cohesive_energy_eV_per_atom": 4.53, "band_gap_eV": 4.2, "gap_is_direct": true, "least_direct_gap_eV": 4.2, "density_g_per_cm3": 1.46, "volume_Å3_per_atom": 8.18, "magnetic_order": "none", "covalent_groups_of_non_metals_per_formula_unit": {"C12H19NO6": 1}, "dimensions_of_bonding": 0, "is_polar": true, "nearest_neighbours_Å": {"H–O": 0.99, "H–N": 1.02, "C–H": 1.08, "C–C": 1.36, "C–O": 1.36}, "neighbours": {"C1 and C2": "1 H at 1.08 Å and 2 C at 1.36 to 1.43 Å (C–C–C 106 to 107°)", "C3": "2 C at 1.36 and 1.48 Å and 1 O at 1.37 Å", "C4": "2 H at 1.09 and 1.10 Å (107° apart), 1 N at 1.47 Å and 1 C at 1.48 Å (N–C–C 111°)", "C5": "1 H at 1.08 Å, 1 C at 1.36 Å and 1 O at 1.36 Å (C–C–O 110°)", "C6, C9 and C12": "1 H at 1.10 Å, 1 O at 1.40 to 1.43 Å and 2 C at 1.51 to 1.53 Å", "C7": "1 H at 1.10 Å, 2 O at 1.40 and 1.42 Å and 1 C at 1.53 Å", "C8": "1 H at 1.10 Å, 1 N at 1.46 Å and 2 C at 1.53 Å", "C10": "3 H (2 at 1.09 and 1 at 1.10 Å) and 1 O at 1.42 Å", "C11": "2 H at 1.09 and 1.10 Å (108° apart), 1 O at 1.42 Å and 1 C at 1.51 Å (O–C–C 111°)", "H1": "1 O at 0.99 Å, facing 1 N at 1.83 Å (O–H···N 159°)", "H2, H3, H4, H5, H6, H7, H8, H10, H11, H12, H13, H14, H15, H16 and H19": "1 C at 1.08 to 1.10 Å", "H9": "1 N at 1.02 Å, facing 1 O at 2.18 Å (N–H···O 138°)", "H17 and H18": "1 O at 0.99 Å, facing 1 O at 1.64 to 1.67 Å (O–H···O 163 to 172°)", "O1, O5 and O6": "1 H at 0.99 Å and 1 C at 1.40 to 1.43 Å", "O2, O3 and O4": "2 C at 1.36 to 1.43 Å (107 to 114° apart)", "N": "1 H at 1.02 Å and 2 C at 1.46 and 1.47 Å (C–N–C 117°)"}, "lowest_mixture_of_other_formulas": [{"formula": "H2O", "space_group": "R-3", "share_of_atoms": 0.395, "formation_energy_eV_per_atom": -1.067, "structure_is_from": "the Materials Project"}, {"formula": "C", "share_of_atoms": 0.289}, {"formula": "NH3·H2O", "space_group": "Pbca", "share_of_atoms": 0.184, "formation_energy_eV_per_atom": -0.675}, {"formula": "CH4", "space_group": "I-43m", "share_of_atoms": 0.132, "formation_energy_eV_per_atom": -0.258, "structure_is_from": "the Materials Project"}], "energy_above_that_mixture_meV_per_atom": 230}, "structure": {"cell": {"a": 9.646, "b": 6.077, "c": 11.425, "beta": 111.85}, "sites": [["C", "2a", 0.0115, 0.0185, 0.1097], ["C", "2a", 0.0515, 0.8428, 0.1991], ["C", "2a", 0.0688, 0.2062, 0.8334], ["C", "2a", 0.1038, 1, 0.781], ["C", "2a", 0.131, 0.4784, 0.9702], ["C", "2a", 0.159, 0.6877, 0.5868], ["C", "2a", 0.252, 0.5209, 0.547], ["C", "2a", 0.2629, 0.8668, 0.6659], ["C", "2a", 0.3792, 0.7539, 0.7801], ["C", "2a", 0.376, 0.4787, 0.4065], ["C", "2a", 0.429, 0.9477, 0.1542], ["C", "2a", 0.4637, 0.5784, 0.7369], ["H", "2a", 0.0284, 0.1732, 0.5639], ["H", "2a", -0.0002, 0.9125, 0.729], ["H", "2a", 0.0785, 0.158, 0.1052], ["H", "2a", 0.11, 0.596, 0.6452], ["H", "2a", 0.1532, 0.8216, 0.2806], ["H", "2a", 0.1689, 0.8935, 0.86], ["H", "2a", 0.2081, 0.5615, 0.0518], ["H", "2a", 0.182, 0.3831, 0.4965], ["H", "2a", 0.252, 0.1773, 0.7275], ["H", "2a", 0.2883, 0.3704, 0.3442], ["H", "2a", 0.3207, 0.9408, 0.6092], ["H", "2a", 0.324, 0.6718, 0.8366], ["H", "2a", 0.3492, 0.0597, 0.0885], ["H", "2a", 0.3672, 0.8321, 0.1902], ["H", "2a", 0.4229, 0.576, 0.35], ["H", "2a", 0.4646, 0.3782, 0.4729], ["H", "2a", 0.4734, 0.1809, 0.8773], ["H", "2a", 0.5012, 0.8764, 0.9455], ["H", "2a", 0.4718, 0.161, 0.3118], ["O", "2a", 0.0479, 0.784, 0.4828], ["O", "2a", 0.1817, 0.2887, 0.9368], ["O", "2a", 0.3151, 0.628, 0.4701], ["O", "2a", 0.363, 0.4233, 0.6541], ["O", "2a", 0.4836, 0.9109, 0.8564], ["O", "2a", 0.4943, 0.3314, 0.9114], ["N", "2a", 0.1813, 0.0479, 0.6949]], "relaxed_in": "r²SCAN+rVV10", "before_relaxation": {"source": "a measured one from the Crystallography Open Database", "space_group": "P2_1", "cell": {"a": 9.874, "b": 6.074, "c": 11.712, "beta": 111.94}, "sites": [["C", "2a", 0.0176, 0, 0.1173], ["C", "2a", 0.0513, 0.8279, 0.2039], ["C", "2a", 0.064, 0.1966, 0.8287], ["C", "2a", 0.1008, 0.9938, 0.7782], ["C", "2a", 0.1146, 0.465, 0.9598], ["C", "2a", 0.1614, 0.6859, 0.5921], ["C", "2a", 0.2528, 0.5216, 0.5559], ["C", "2a", 0.2591, 0.867, 0.6691], ["C", "2a", 0.3724, 0.7571, 0.7803], ["C", "2a", 0.3775, 0.4769, 0.4226], ["C", "2a", 0.4335, 0.9615, 0.1558], ["C", "2a", 0.458, 0.5873, 0.7399], ["H", "2a", 0.0051, 0.1853, 0.5488], ["H", "2a", 0.0121, 0.9124, 0.7338], ["H", "2a", 0.0782, 0.1162, 0.1156], ["H", "2a", 0.1145, 0.6106, 0.6417], ["H", "2a", 0.1382, 0.8098, 0.2712], ["H", "2a", 0.1627, 0.9019, 0.8451], ["H", "2a", 0.1647, 0.5555, 0.0262], ["H", "2a", 0.1888, 0.4031, 0.5089], ["H", "2a", 0.2392, 0.1688, 0.7292], ["H", "2a", 0.3073, 0.3666, 0.3796], ["H", "2a", 0.3113, 0.93, 0.6203], ["H", "2a", 0.3235, 0.6848, 0.8291], ["H", "2a", 0.3621, 0.0629, 0.1022], ["H", "2a", 0.3823, 0.8579, 0.1884], ["H", "2a", 0.408, 0.5555, 0.3652], ["H", "2a", 0.4606, 0.4077, 0.4836], ["H", "2a", 0.4764, 0.2223, 0.8842], ["H", "2a", 0.4883, 0.8938, 0.9265], ["H", "2a", 0.4901, 0.1621, 0.3058], ["O", "2a", 0.053, 0.7806, 0.4895], ["O", "2a", 0.1702, 0.2776, 0.9302], ["O", "2a", 0.3138, 0.6246, 0.4804], ["O", "2a", 0.3613, 0.4287, 0.6612], ["O", "2a", 0.4706, 0.9188, 0.8536], ["O", "2a", 0.4992, 0.3459, 0.9132], ["N", "2a", 0.1764, 0.0445, 0.6953]]}}, "measured": ["Measured at 290 K: a = 9.874 Å, b = 6.074 Å, c = 11.712 Å and β = 111.94° (Maxwell et al., Organic & biomolecular chemistry, 2006; COD 7151255). The relaxed volume is 4.6% smaller. In the measured cell, the relaxed fractional coordinates put every atom but H within 0.19 Å of its measured place, and every H within 0.43 Å. A measured place of H is often rough, above all where it was found with X-rays, which hardly see H and put it too near the atom that it is bonded to."], "notes_on_the_results": {"notes": ["DFT reaches this structure both by itself and after a learned potential has taken the relaxation's first steps. No distortion of lower symmetry was looked for, except any that an order of spins or orbitals brings, so the crystal may be unstable against one.", "The strongest bonds, judged by their lengths, form separate C₁₂H₁₉O₆N groups, and the shortest contact between those is H–O at 1.64 Å. Between atoms other than H it is O–O at 2.62 Å.", "No moments survive from a start with parallel spins.", "The band gap is direct, at Γ. The valence bands are as high at the zone-boundary point k = (0.5, 0, 0), to within 0.01 eV. Here k is in the reciprocal axes of the conventional cell."]}, "run_times": {"relaxation_and_ground_state": ["The learned potential PET-MAD, first guess at the structure, which DFT may not use (76 atoms): 48 s on 4 vCPUs (Intel Xeon).", "r²SCAN+rVV10 single point, 2 runs (76 atoms, spin-polarised): 24 s (16 k-points) and 26 s (18 k-points) on 16 vCPUs (Intel Xeon).", "r²SCAN+rVV10 relaxation, 3 runs (76 atoms): from 71 s (72 k-points, 2 steps) to 1.9 min (18 k-points, 15 steps) on 16 vCPUs (Intel Xeon), summing to 4.3 min.", "r²SCAN+rVV10 single point with band energies, 2 runs (76 atoms, 16 k-points): 14 s (bands at 10 k-points) and 35 s (bands at 55 k-points) on 16 vCPUs (Intel Xeon).", "Together these used 99 vCPU-minutes."]}}